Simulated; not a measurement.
{"formula": "Y3Se4", "space_group": "I4/mmm", "property": "optical response and colour of a metal", "method": {"name": "r²SCAN+rVV10", "program": "dft", "known_error": "In our tests on 21 metals, its reflectance near 633 nm missed the measured one by 4 percentage points in the median, but by 19 to 28 in copper, TiN and AuAl₂, and in an earlier test by 38 in VN."}, "notes": ["The spectrum is that of independent particles, without local fields or spin–orbit coupling. The free electrons' damping isn't calculated, but taken as 0.1 eV. The transitions between bands are smeared by 0.1 eV, and their lifetimes, which would smooth peaks and dips, are left out.", "A reflectance is a flat surface's at normal incidence, and the colour is that of its mirror reflection in daylight. They and ε are means over polarisations. The film is free-standing and has that mean ε, and the sunlight is AM1.5G. The sphere is far smaller than the wavelength, and a value for a range is a mean over photon energy.", "The lowest plasmon is taken as the first energy at which ε₁ rises through zero with an ε₂ under 2, or under 5 if that zero is sharp. The strongest peak of energy loss can lie far higher."], "values": {"unscreened_plasma_energy_of_free_electrons_eV": 3.57, "least_unscreened_plasma_energy_over_polarisations_eV": 3.04, "polarisation_of_plasmon_and_onset": "across c", "lowest_plasmon_eV": 1.45, "interband_onset_eV": null, "width_of_clear_window_above_plasmon_eV": 0.84, "reflectance_percent": {"450 nm": 24, "550 nm": 19, "633 nm": 15, "650 nm": 14}, "permittivity_at_633_nm": {"ε1": 4.8, "ε2": 1.4}, "interband_ε2": {"0.5 eV": 0.59, "0.75 eV": 0.21, "1 eV": 0.09, "1.25 eV": 0.05, "1.5 eV": 0.09, "2 eV": 1.2, "3 eV": 3.7, "5 eV": 7.1}, "colour_CIELAB": {"L*": 50, "a*": -3, "b*": -10, "C*": 11}, "sunlight_absorbed_by_an_opaque_piece_percent": 65, "daylight_through_a_10_nm_film_percent": 79, "width_of_hyperbolic_range_eV": 0.24, "absorption_of_a_small_sphere_in_water_um2_per_um3": {"400 to 700 nm": 6.0, "700 to 1350 nm": 19}, "mean_interband_ε2_from_800_to_2500_nm": 0.16}, "structure": {"cell": {"a": 5.714, "c": 11.314}, "sites": [["Y", "2a", 0, 0, 0], ["Y", "4d", 0, 0.5, 0.25], ["Se", "4c", 0, 0.5, 0], ["Se", "4e", 0, 0, 0.2528]], "relaxed_in": "r²SCAN+rVV10", "starting_structure": "a calculated one from the Alexandria database"}, "ground_state": {"method": "r²SCAN+rVV10", "program": "dft", "energy_above_hull_meV_per_atom": 36, "magnetic_order": "none"}, "notes_on_the_results": {"notes": ["The free electrons' plasma energy is 3.57 eV (3.8 across c and 3.0 along c). The plasmon is given for light polarised across c, where the crystal conducts best. With the transitions between bands, the lowest plasmon lies at 1.45 eV, where that polarisation's ε₁ rises through zero and ε₂, with the free electrons' part, is 0.58. By axis, the lowest plasmons are: 1.45 eV across c and 1.10 eV along c.", "Up to 8 eV, the mean ε₂ of the transitions between bands has a local peak of 8.6 at 5.4 eV. For light polarised across c, the ε₂ of the transitions between bands is already over 1 at 0.3 eV, the lowest energy that is looked at, so no onset is given. But it falls under 1 higher up. Counting only energies below 5 eV, it stays there longest from 0.43 eV, and that stretch ends at 2.28 eV. It stays under 1 from the plasmon up to 2.28 eV, which is a clear window of 0.84 eV.", "At 633 nm, depending on the polarisation, it reflects 12% across c and 21% along c, a contrast of 9 points.", "Between 0.5 and 5 eV, a small sphere of it in water absorbs with its most prominent peak at 1.20 eV, where its cross-section for each volume is 96 μm² per μm³ and ε is −3.5 + 0.90i for the polarisation that absorbs most. The sphere's plasmon needs ε₁ near −3.5 and a small ε₂.", "From 1.15 eV to 1.39 eV the crystal is hyperbolic: ε₁ is negative for one polarisation and positive for another, and in both larger in size than ε₂. The loss matters least at 1.24 eV, where ε is −2.8 + 0.82i across c and 1.9 + 0.51i along c. Its lower end is set by the positive ε₁, and just beyond it ε is 0.54 + 0.65i along c. Its upper end is set by the negative ε₁, and just beyond it ε is −0.52 + 0.62i across c.", "The remaining notes are on the crystal's structure and ground state.", "The crystal lies 36 meV per atom above another structure of this formula, one built by analogy with a form of Y₃Se₂S₂, in space group C2/m."]}, "run_times": {"this_property": ["r²SCAN+rVV10 single point with independent-particle optics (7 atoms, 392 k-points, 196-point k-mesh for the optics, 118 bands, k·p interpolation between the k-points): 54 s on 4 vCPUs (Intel Xeon)."]}}